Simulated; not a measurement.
{"formula": "La2MgRh0.25Ti0.75O6", "space_group": "P2_1/c", "property": "random alloy", "of": {"alloy": "La2MgRh1-xTixO6", "x": 0.75}, "method": {"name": "r²SCAN on a special quasirandom cell of 120 atoms, at 0 K and without the entropy of mixing; the gap is HSE06's without spin–orbit coupling, from that cell's highest filled level to its lowest empty one", "program": "The DFT code, and icet 4.0 for the arrangement", "known_error": "In our one test on a magnet of a 4d or 5d metal HSE06's gap was about 2 eV wider than the measured one, and in 44 magnetic insulators of 3d metals it missed by 0.7 eV on average."}, "notes": ["The gap is that of one small arrangement, whose outermost levels may lie on a few atoms, so it can differ in a larger cell.", "In our tests two codes' mixing energies differed by up to 1.3 meV per atom, which here would be 0.07 eV in the interaction parameter.", "Without a U, r²SCAN's gap in a compound with moments on an open d shell can be several times too narrow, or missing.", "HSE06 can hold up the moments of an open d shell, and open a false gap in a compound that is really a metal, or make a real gap far too wide.", "r²SCAN can choose the wrong magnetic order for an end member, or give one to a crystal that really has none.", "Spin–orbit coupling is left out, though it is strong on Rh, and can change or remove the moments, and with them the order and any gap.", "The cell holds only 3 Rh atoms, so it is a rough stand-in for a random alloy.", "The distances are means over each shared site's 6 nearest atoms."], "values": {"band_gap_eV": 1.79, "mixing_energy_meV_per_atom": 0.7, "interaction_parameter_eV_per_shared_site": 0.036, "formation_energy_eV_per_atom": -3.373, "net_spin_moment_μB_per_atom": 0.02, "mean_sizes_of_spin_moments_in_atomic_spheres_μB": {"Rh": 0.53}, "density_g_per_cm3": 6.24, "volume_Å3_per_atom": 12.24, "volume_above_vegards_law_percent": 0.0, "mean_nearest_neighbour_distances_Å": {"Rh–O": 2.0, "Ti–O": 1.96}}, "structure": {"cell": {"a": 5.558, "b": 5.587, "c": 9.649, "beta": 125.21}, "sites": [["La", "4e", 0.2427, 0.0343, 0.7494], ["Mg", "2a", 0, 0, 0], [{"Rh": 0.25, "Ti": 0.75}, "2d", 0.5, 0, 0.5], ["O", "4e", 0.18, 0.2083, 0.4592], ["O", "4e", 0.2511, 0.7198, 0.4582], ["O", "4e", 0.3333, 0.0173, 0.2556]], "relaxed_in": "r²SCAN", "starting_structure": "one between the relaxed La2MgRhO6 and La2MgTiO6, both begun in the structure of La2MgRhO6, which is a measured one from the Crystallography Open Database"}, "ground_state": {"method": "r²SCAN", "program": "dft", "energy_above_hull_meV_per_atom": 1}, "notes_on_the_results": {"notes": ["The cell's spins were started in the ferromagnetic order that was found for La2MgRhO6. No other start was tried, so a lower state may exist, and a real alloy's spins may be disordered. The mixing energy is taken from each end member's own lowest state, which for La2MgTiO6 has no moments.", "The structure is the supercell's average, in La2MgRhO6's symmetry, and the atoms lie up to 0.07 Å from its sites. A learned potential took the relaxation's first steps, and DFT finished it.", "The formation energy is relative to double hcp La, hcp Mg, ω-Ti (lower in r²SCAN than its usual form), fcc Rh and O₂ molecules."]}, "run_times": {"this_property": ["r²SCAN single point, 2 runs (20 atoms, spin-polarised): 28 s (36 k-points) and 98 s (448 k-points) on 4 vCPUs.", "r²SCAN single point, 13 runs: from 6 s (20 atoms, 120 k-points, light settings) to 94 s (40 atoms, 224 k-points, spin-polarised) on 16 vCPUs (AMD EPYC), summing to 5.5 min.", "r²SCAN single point, 2 runs (spin-polarised): 4 s (20 atoms, 350 k-points) and 5 s (40 atoms, 224 k-points) on one H100 GPU.", "r²SCAN relaxation (20 atoms, 150 k-points, spin-polarised, 9 steps): 56 s on 16 vCPUs (AMD EPYC).", "r²SCAN single point with band energies (20 atoms, 448 k-points, bands at 263 k-points, spin-polarised): 5 s on one H100 GPU.", "r²SCAN single point with band energies, 2 runs (20 atoms, 448 k-points, spin-polarised): 2.4 min (bands at 56 k-points) and 2.7 min (bands at 37 k-points) on 4 vCPUs.", "The learned potential PET-MAD, first guess at the structure, which DFT may not use (20 atoms): 13 s on 4 vCPUs (Intel Xeon).", "r²SCAN single point (20 atoms, 36 k-points, spin-polarised): 17 s on 4 vCPUs (Intel Xeon).", "r²SCAN single point (20 atoms, 150 k-points): 10 s on 16 vCPUs (AMD EPYC).", "r²SCAN single point (120 atoms, 75 k-points, spin-polarised): 8.9 min on 32 vCPUs (AMD EPYC).", "r²SCAN relaxation (20 atoms, 36 k-points, 5 steps): 8 s on 16 vCPUs (AMD EPYC).", "r²SCAN relaxation (120 atoms, 48 k-points, spin-polarised, 6 steps): 16 min on 32 vCPUs (AMD EPYC).", "r²SCAN single point with band energies (20 atoms, 36 k-points, bands at 91 k-points): 16 s on 16 vCPUs (AMD EPYC).", "r²SCAN single point with band energies (20 atoms, 36 k-points, bands at 15 k-points): 12 s on 4 vCPUs (Intel Xeon).", "r²SCAN single point with band energies, 2 runs (120 atoms, 75 k-points, spin-polarised): 11 min (bands at 29 k-points) and 42 min (bands at 97 k-points) on 32 vCPUs.", "The learned potential PET-OMat, relaxations of the shaken end members, with the choice of their supercell (120 atoms): 34 s on 4 vCPUs (Intel Xeon).", "icet and the learned potential PET-OMat, search for a special quasirandom structure, and its relaxation to start DFT from (120 atoms): 34 s on 4 vCPUs (Intel Xeon).", "HSE06 single point with band energies (120 atoms, 4 k-points, bands at 2 k-points, spin-polarised): 6.4 min on 32 vCPUs (Intel Xeon).", "Together these used 47 vCPU-hours and 14 s of an H100.", "Its runs, timed or not, include those on its pure end members."]}}